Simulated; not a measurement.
{"material": "amorphous Si₅₀Al₃₃Ca₁₇ oxide", "family": "silicate glasses and oxynitrides", "design": {"base": "Si", "second": "Al", "second_percent": 33, "third": "Ca", "third_percent": 17, "fourth": null, "fourth_percent": 0, "nitrogen": 0}, "nominal_atomic_percent": {"Al": 12.38, "Ca": 6.38, "O": 62.48, "Si": 18.76}, "method": "One cell of this glass, which learned potentials quenched from the melt and DFT then relaxed. One cell's values scatter about the glass's. Springs kept the hot anions from pairing. So fast a quench leaves more disorder than a real glass has, and the composition may really crystallise or unmix. VASP then calculated the cells in r²SCAN+rVV10 at one k-point, without spin. A cell counts as relaxed if no force is over 0.15 eV/Å. A learned potential proposes how the ions follow a strain or a field, and directions in which it slides are pinned. That can leave one cell's modulus a fifth too high. The moduli are Voigt's averages, an upper bound. Neighbours are counted within 1.32 times the cation's usual distance to its three nearest anions, and their means are over the cations. The mean bond length averages each kind of bond's median. The formation energy is from the elements' crystals and molecules, whose runs had their own cutoff and k-meshes, with no correction. The electrons' responses are plain r²SCAN's. The spectrum is of independent electrons on a finer mesh, with the empty bands raised by HSE06's shift. Tauc's line is fitted where α is 30,000 to 200,000 per cm, and no gap is given where it ends well below the cells' lowest transitions. The index is at 633 nm, from ε∞ in a finite field, with that spectrum's dispersion.", "check_against_measurements": {"summary": "Against measurements on dense films and bulk glasses of oxides and oxynitrides, this method's mean error, and its root-mean-square error in a change, were: density 1% low and 5% (45 cases); Young's modulus 18% low and 21% (29 cases); index 1% high and 3% (34 cases); dielectric constant κ 3% low and 37% (76 cases); Tauc gap 13% low and 23% (31 cases, and 1 with no value). Over amorphous materials of all sorts, they were 1% high and 2% for 50 bond lengths, and 1% high and 13% for 53 coordination numbers. No formation energy or thermal conductivity was compared.", "properties": {"density": {"bar": "met", "least_change_taken_as_resolved": "12%"}, "Young's modulus": {"bar": "missed, with an error in a change of 21% (23% among films), against a bar of 11% and 64% for predicting no change", "least_change_taken_as_resolved": "26%"}, "refractive index": {"bar": "missed, with an error in a change of 4.1% among films, against a bar of 3.5% and 19% for predicting no change", "least_change_taken_as_resolved": "7%"}, "dielectric constant κ": {"bar": "missed, with an error in a change of 37% (45% among films), against a bar of 15% and 90% for predicting no change", "least_change_taken_as_resolved": "57%"}, "Tauc gap": {"bar": "missed, with an error in a change of 23%, against a bar of 9% and 39% for predicting no change", "least_change_taken_as_resolved": "26%"}, "mean bond length": {"bar": "missed, with an error in a change of 2.7% among films, against a bar of 2% and 22% for predicting no change", "least_change_taken_as_resolved": "4%"}, "mean coordination number": {"bar": "missed, with an error in a change of 13% (15% among films), against a bar of 10% and 69% for predicting no change", "least_change_taken_as_resolved": "17%"}}}, "atoms_in_the_cell": {"Al": 12, "Ca": 6, "O": 62, "Si": 19}, "density_g_per_cm3": 2.595, "youngs_modulus_gpa": 78.683, "mean_coordination": 4.351, "mean_bond_length_angstrom": 1.859, "formation_energy_ev_per_atom": -3.114, "static_dielectric_constant": 5.948, "refractive_index": 1.565, "tauc_gap_ev": 6.561, "bulk_modulus_gpa": 50.133, "shear_modulus_gpa": 31.767, "electronic_dielectric_constant": 2.418, "hse06_gap_between_levels_at_gamma_ev": 5.279, "failures": [], "structure_from_the_learned_potential": {"cubic_cell_side_angstrom": 11.059, "positions_angstrom": {"Al": [[5.016, 5.048, 7.937], [10.019, 3.954, 10.034], [7.513, 2.646, 10.562], [0.837, 6.403, 5.464], [10.839, 7.471, 1.051], [2.931, 7.936, 4.895], [9.988, 4.293, 4.486], [3.162, 1.188, 8.716], [8.404, 8.757, 10.122], [3.992, 9.414, 8.989], [5.12, 0.74, 4.658], [2.82, 5.366, 3.143]], "Ca": [[8.608, 4.451, 7.519], [10.436, 1.027, 1.134], [1.389, 9.633, 10.47], [7.094, 1.275, 2.058], [1.626, 3.768, 7.72], [2.094, 1.776, 3.79]], "O": [[10.872, 2.907, 8.864], [0.272, 0.512, 10.065], [8.757, 10.756, 2.152], [5.766, 3.949, 4.978], [5.173, 8.954, 10.179], [4.744, 1.24, 7.925], [10.706, 3.848, 0.531], [1.59, 5.981, 8.5], [7.078, 6.093, 2.477], [6.83, 1.525, 9.46], [4.01, 1.931, 5.351], [2.845, 9.999, 1.52], [3.121, 10.777, 9.605], [8.571, 8.172, 2.842], [2.045, 6.561, 4.178], [8.35, 3.835, 9.639], [2.303, 9.325, 4.079], [5.109, 4.161, 9.41], [2.156, 7.324, 6.466], [3.876, 4.182, 6.803], [4.601, 7.898, 5.192], [1.485, 5.192, 2.018], [4.4, 5.884, 2.778], [6.669, 1.643, 4.361], [9.24, 9.5, 6.771], [9.254, 5.756, 3.96], [10.748, 7.889, 8.229], [2.557, 8.336, 9.006], [8.54, 3.472, 5.217], [5.566, 5.789, 0.389], [9.669, 8.781, 0.442], [7.366, 9.077, 0.534], [10.769, 7.698, 5.54], [7.678, 7.519, 9.199], [5.345, 8.016, 1.696], [1.582, 1.375, 7.787], [6.584, 8.314, 6.863], [4.303, 9.454, 7.315], [6.202, 3.187, 0.571], [4.143, 0.648, 3.166], [5.463, 10.579, 1.255], [9.666, 6.291, 1.488], [6.632, 5.651, 7.545], [6.813, 2.658, 6.954], [0.774, 8.59, 1.931], [3.711, 3.989, 0.631], [7.329, 0.198, 7.329], [0.902, 0.117, 2.779], [3.075, 3.954, 4.213], [10.244, 5.447, 9.125], [3.723, 1.344, 0.736], [1.641, 2.628, 1.441], [5.623, 10.296, 5.235], [0.145, 4.788, 5.753], [2.639, 2.565, 9.786], [8.769, 10.165, 9.281], [8.571, 1.957, 0.668], [10.921, 3.4, 3.212], [9.991, 0.768, 7.702], [0.574, 7.248, 10.592], [4.18, 6.545, 8.102], [8.736, 6.856, 6.93]], "Si": [[5.184, 4.281, 11.004], [9.883, 8.03, 6.807], [3.989, 0.083, 1.669], [8.631, 9.276, 1.683], [2.718, 7.104, 7.995], [1.62, 9.739, 2.691], [5.711, 9.099, 0.584], [0.576, 3.902, 1.809], [4.209, 3.55, 5.332], [6.352, 1.374, 7.967], [5.596, 6.413, 1.886], [7.285, 7.137, 7.681], [2.882, 2.648, 0.315], [8.796, 10.709, 7.779], [8.627, 6.515, 2.714], [5.3, 9.007, 6.137], [7.008, 2.917, 5.326], [0.154, 1.3, 8.664], [0.216, 6.649, 9.153]]}}, "structure_relaxed_by_dft": {"cubic_cell_side_angstrom": 11.017, "positions_angstrom": {"Al": [[5.018, 5.007, 7.91], [9.935, 3.928, 10.016], [7.454, 2.619, 10.492], [0.844, 6.375, 5.459], [10.818, 7.426, 1.065], [2.935, 7.901, 4.888], [9.961, 4.266, 4.488], [3.113, 1.191, 8.661], [8.391, 8.719, 10.095], [3.984, 9.397, 8.951], [5.079, 0.724, 4.633], [2.793, 5.354, 3.124]], "Ca": [[8.619, 4.426, 7.473], [10.417, 1.015, 1.086], [1.375, 9.573, 10.434], [7.097, 1.312, 2.045], [1.615, 3.768, 7.735], [2.036, 1.761, 3.796]], "O": [[10.805, 2.893, 8.85], [0.252, 0.475, 9.998], [8.745, 10.748, 2.151], [5.729, 3.942, 4.938], [5.178, 8.956, 10.136], [4.678, 1.246, 7.855], [10.619, 3.825, 0.554], [1.588, 5.958, 8.47], [7.049, 6.1, 2.525], [6.736, 1.49, 9.431], [3.972, 1.92, 5.326], [2.862, 9.937, 1.499], [3.087, 10.745, 9.555], [8.581, 8.163, 2.865], [2.032, 6.54, 4.167], [8.277, 3.816, 9.572], [2.325, 9.303, 4.081], [5.118, 4.126, 9.385], [2.174, 7.287, 6.451], [3.856, 4.168, 6.78], [4.608, 7.818, 5.161], [1.451, 5.196, 2.0], [4.372, 5.866, 2.769], [6.626, 1.627, 4.35], [9.198, 9.471, 6.734], [9.264, 5.741, 3.956], [10.713, 7.872, 8.213], [2.568, 8.301, 8.99], [8.503, 3.456, 5.188], [5.58, 5.777, 0.404], [9.671, 8.77, 0.449], [7.365, 9.039, 0.554], [10.76, 7.687, 5.525], [7.678, 7.469, 9.177], [5.322, 8.009, 1.701], [1.542, 1.374, 7.733], [6.586, 8.275, 6.835], [4.293, 9.388, 7.274], [6.193, 3.173, 0.6], [4.094, 0.658, 3.149], [5.469, 10.571, 1.256], [9.605, 6.272, 1.468], [6.629, 5.605, 7.5], [6.767, 2.663, 6.933], [0.797, 8.519, 1.958], [3.7, 3.99, 0.631], [7.258, 0.2, 7.271], [0.919, 0.114, 2.725], [3.033, 3.94, 4.188], [10.204, 5.416, 9.106], [3.708, 1.342, 0.695], [1.63, 2.626, 1.426], [5.596, 10.23, 5.178], [0.145, 4.764, 5.766], [2.601, 2.578, 9.728], [8.687, 10.134, 9.236], [8.557, 1.934, 0.596], [10.899, 3.371, 3.225], [9.903, 0.793, 7.648], [0.592, 7.202, 10.569], [4.191, 6.502, 8.103], [8.73, 6.818, 6.9]], "Si": [[5.183, 4.272, 10.979], [9.858, 8.01, 6.783], [3.978, 0.097, 1.648], [8.629, 9.261, 1.697], [2.734, 7.072, 7.978], [1.643, 9.691, 2.682], [5.71, 9.087, 0.59], [0.561, 3.888, 1.808], [4.173, 3.541, 5.304], [6.285, 1.371, 7.923], [5.579, 6.406, 1.902], [7.276, 7.092, 7.655], [2.866, 2.653, 0.3], [8.723, 10.674, 7.732], [8.605, 6.505, 2.726], [5.297, 8.945, 6.095], [6.965, 2.909, 5.303], [0.118, 1.292, 8.614], [0.217, 6.62, 9.129]]}}, "run_times": ["melt and quench on the learned potential PET-MAD-S 1.6 (with VASP's single points, to correct its pressure), 6 runs (96 to 99 atoms): 4,259 to 7,549 s each on 4 vCPUs (AMD EPYC, Intel Xeon).", "r²SCAN+rVV10 relaxation in VASP, 6 runs (96 to 99 atoms): 359 to 980 s each on 16 vCPUs (AMD EPYC, Intel Xeon).", "r²SCAN response to a field in VASP, 4 runs (96 to 99 atoms): 851 to 1,695 s each on 16 vCPUs (AMD EPYC, Intel Xeon).", "r²SCAN+rVV10 force constants in VASP, 4 runs (96 to 99 atoms): 547 to 868 s each on 16 vCPUs (AMD EPYC, Intel Xeon).", "r²SCAN+rVV10 elastic constants in VASP, 6 runs (96 to 99 atoms): 595 to 1,084 s each on 16 vCPUs (AMD EPYC, Intel Xeon).", "HSE06 levels in VASP, 4 runs (96 to 99 atoms): 132 to 221 s each on 16 vCPUs (AMD EPYC).", "r²SCAN optical spectrum in VASP, 4 runs (96 to 99 atoms): 464 to 767 s each on 16 vCPUs (AMD EPYC, Intel Xeon)."]}